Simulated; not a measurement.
{"formula": "AuIn4", "space_group": "Ccce", "property": "Bader charges", "method": {"name": "r²SCAN, with Bader's analysis of the density", "program": "our DFT code", "known_error": "In our tests on over 100 crystals, our DFT code's and VASP's mean charges of an element differed by 0.01 e in the median, and by about 0.3 e at most, in perchlorates, where our DFT code's match a calculation with all the electrons."}, "notes": ["A Bader charge is not an oxidation state: in a salt it's usually smaller, and in an alloy it also counts how the atoms share the space.", "Our own script averages the atoms' charges, and gives any maximum of the density on a bond between two like atoms of a non-metal or metalloid to those atoms.", "Electrons between the atoms, as in an electride, count as an atom's unless the density has a maximum there.", "The values leave out spin–orbit coupling."], "structure": {"origin_choice": 2, "cell": {"a": 6.347, "b": 12.293, "c": 6.37}, "sites": [["Au", "4a", 0, 0.25, 0.25], ["In", "16i", 0.179, 0.1165, 0.5714]], "relaxed_in": "r²SCAN", "starting_structure": "a calculated one from the Alexandria database"}, "values": {"mean_charges_e": {"Au": -1.09, "In": 0.27}, "mean_basin_volumes_Å3": {"Au": 25.6, "In": 24.7}}, "ground_state": {"method": "r²SCAN", "program": "our DFT code", "energy_above_hull_meV_per_atom": 32, "magnetic_order": "none"}, "run_times": {"this_property": ["Our DFT code, r²SCAN single point with Bader charges (10 atoms, 360 k-points): 52 s on 16 vCPUs (AMD EPYC)."]}}